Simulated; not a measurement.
{"formula": "SrCu3Ti4O12", "space_group": "Im-3", "property": "band gap and magnetic moments under pressure", "method": {"name": "r²SCAN, from cells of slightly less and more volume with the shape and atoms relaxed, at 0 K", "program": "dft", "known_error": "In our tests of r²SCAN on nine mostly stiff crystals without moments, the gap's dE/d ln V was on average 1.0 eV from the measured one and its dE/dP 7 meV per GPa, though a soft crystal's error per GPa can be many times that, and those tests say nothing of a magnet's slopes."}, "notes": ["The remaining notes are on the crystal's structure and ground state.", "r²SCAN can choose the wrong magnetic order, or give one to a crystal that really has none."], "caution": "Some of these results are doubtful; see the notes after them.", "values": {"gap_slope_with_pressure_meV_per_GPa": -0.4, "gap_slope_with_log_volume_eV": 0.09, "least_direct_gap_slope_with_log_volume_eV": 0.19, "log_moment_slope_with_log_volume": 0.22, "hydrostatic_bulk_modulus_GPa": 225}, "structure": {"cell": {"a": 7.425}, "sites": [["Sr", "2a", 0, 0, 0], ["Cu", "6b", 0, 0.5, 0.5], ["Ti", "8c", 0.25, 0.25, 0.25], ["O", "24g", 0, 0.1798, 0.3053]], "relaxed_in": "r²SCAN", "starting_structure": "a calculated one from the Materials Project"}, "ground_state": {"method": "r²SCAN", "program": "dft", "energy_above_hull_meV_per_atom": 20, "band_gap_eV": 1.24, "magnetic_order": "antiferromagnetic"}, "notes_on_the_results": {"notes": ["With 2% less and more volume (steps of 0.02 in ln V), and the shape and atoms relaxed, in the same magnetic order, the pressure changes by +4.70 and −4.31 GPa, which is a bulk modulus of 225 GPa.", "The r²SCAN gap changes by −3 meV when squeezed and by +1 meV when stretched, so dE/d ln V is 0.09 eV and dE/dP is −0.4 meV per GPa. The two sides differ, so that slope is rough.", "The least direct gap changes by −5 meV when squeezed and by +2 meV when stretched, so its dE/d ln V is 0.19 eV and its dE/dP is −0.8 meV per GPa. The two sides differ, so that slope is rough.", "The integral of the spin density's size, which is 0.15 μB per atom, changes by −0.45% when squeezed and by +0.44% when stretched, so d ln m/d ln V is 0.22.", "A slope of under 1 eV in the volume is within the method's error, so even its sign is unsure.", "The remaining notes are on the crystal's structure and ground state.", "Without a U, the gap in r²SCAN of a compound with moments on an open d shell can be several times too narrow."]}, "run_times": {"this_property": ["r²SCAN relaxation in a fixed cell, 3 runs (40 atoms, 5×5×5 k-mesh, spin-polarised, 3 steps): 42 to 50 s each on 16 vCPUs (Intel Xeon), summing to 2.4 min.", "r²SCAN single point with band energies, 3 runs (40 atoms, 5×5×5 k-mesh, bands at 20 k-points, spin-polarised): 30 to 38 s each on 16 vCPUs (Intel Xeon), summing to 1.8 min.", "Together these used 66 vCPU-minutes."]}}